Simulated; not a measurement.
{"formula": "CuAg14Zn", "space_group": "Amm2", "property": "plasma frequency and Fermi velocity", "method": {"name": "r²SCAN", "program": "The DFT code and BoltzTraP2 26.3.1", "known_error": "In our tests on 28 metals, its plasma frequencies missed the measured ones by 13% in the median and were mostly too high, most of all in the magnets Fe and FeSn, at 1.7 and 2.6 times the measured."}, "notes": ["BoltzTraP2 interpolated the bands from 13422 irreducible k-points. The sums over the Fermi surface are at 300 K, without spin–orbit coupling. The plasma frequency is Drude's, unscreened. All electrons are taken to have one mean free path λ, which isn't calculated. Correlations that make electrons heavier are left out."], "values": {"plasma_frequency_eV": 7.29, "rms_fermi_velocity_1e5_m_per_s": 11.6, "resistivity_times_mean_free_path_1e-16_ohm_m2": 11.4, "lowest_plasma_frequency_eV": 6.7, "highest_plasma_frequency_eV": 7.71, "resistivity_times_mean_free_path_along_best_axis_1e-16_ohm_m2": 10.2, "resistivity_times_mean_free_path_along_worst_axis_1e-16_ohm_m2": 13.3}, "structure": {"cell": {"a": 9.378, "b": 5.783, "c": 9.894}, "sites": [["Cu", "2a", 0, 0, 0], ["Ag", "2b", 0.5, 0, 0.1611], ["Ag", "2b", 0.5, 0, 0.6611], ["Ag", "4c", 0.2482, 0, 0.8315], ["Ag", "4c", 0.2491, 0, 0.3311], ["Ag", "4d", 0, 0.2496, 0.2534], ["Ag", "4e", 0.5, 0.2501, 0.9132], ["Ag", "8f", 0.2396, 0.2491, 0.0785], ["Zn", "2a", 0, 0, 0.4999]], "relaxed_in": "r²SCAN", "starting_structure": "a calculated one from the Alexandria database"}, "ground_state": {"method": "r²SCAN", "program": "dft", "energy_above_hull_meV_per_atom": 37, "magnetic_order": "none"}, "notes_on_the_results": {"notes": ["The plasma frequency is 7.71 eV along b, 7.42 along c and 6.70 along a, with a root mean square of 7.29. On their own k-mesh, these sums have 0.25 states per eV and atom at the Fermi level.", "The resistivity times λ is 10.2 × 10⁻¹⁶ Ω m² along b, 11.3 along c and 13.3 along a, with a harmonic mean of 11.4."]}, "run_times": {"this_property": ["r²SCAN single point with band energies, 55 runs (16 atoms, 180 k-points): from 38 s (bands at 60 k-points) to 4.0 min (bands at 516 k-points) on 16 vCPUs, summing to 1.7 h.", "BoltzTraP2, band interpolation and Boltzmann transport, 5 runs (16 atoms, 8 bands): from 11 s (60 irreducible k-points) to 52 s (2,456 irreducible k-points) on 4 vCPUs (AMD EPYC), summing to 1.8 min.", "BoltzTraP2, band interpolation and Boltzmann transport, 2 runs (16 atoms, 8 bands): 2.3 min (6,644 irreducible k-points) and 11 min (13,422 irreducible k-points) on 32 vCPUs.", "Together these used 35 vCPU-hours."]}}